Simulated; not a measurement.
{"formula": "C22H30N12O8Zn", "space_group": "P-1", "property": "Bader charges", "method": {"name": "r²SCAN+rVV10, with Bader's analysis of the density", "program": "our DFT code", "known_error": "In our tests on over 100 crystals, our DFT code's and VASP's mean charges of an element differed by 0.01 e in the median, and by about 0.3 e at most, in perchlorates, where our DFT code's match a calculation with all the electrons."}, "notes": ["Sites are numbered by element in the order of the structure's list, and are given only where an element's atoms differ by 0.05 e or more.", "A Bader charge is not an oxidation state: in a salt it's usually smaller, and in an alloy it also counts how the atoms share the space.", "Our own script averages the atoms' charges, and gives any maximum of the density on a bond between two like atoms of a non-metal or metalloid to those atoms.", "The remaining notes are on the crystal's structure and ground state.", "In a crystal of molecules, the gap in r²SCAN+rVV10 was typically 35 to 45% narrower than by G₀W₀ in our tests."], "values": {"mean_charges_e": {"Zn": 1.39, "C": 0.59, "O": -1.25, "N": -0.93, "H": 0.23}, "charges_of_unlike_sites_e": {"C1": 0.32, "C2": 0.53, "C3": 1.42, "C4": -0.01, "C5": 0.52, "C6": 0.33, "C7": -0.03, "C8": 0.49, "C9": 1.92, "C10": -0.03, "C11": 1.01, "N1": -1.34, "N2": -1.23, "N3": -0.78, "N4": -0.7, "N5": -0.17, "N6": -1.34, "H1": 0.62, "H2": 0.08, "H3": 0.06, "H4": 0.09, "H5": 0.07, "H6": 0.63, "H7": 0.11, "H8": 0.06, "H9": 0.62, "H10": 0.63, "H11": 0.08, "H12": 0.1, "H13": 0.07, "H14": 0.08, "H15": 0.11}, "mean_basin_volumes_Å3": {"Zn": 9.1, "C": 8.8, "O": 17.2, "N": 12.7, "H": 4.9}}, "structure": {"cell": {"a": 8.295, "b": 8.636, "c": 9.464, "alpha": 79.82, "beta": 83.15, "gamma": 75.68}, "sites": [["Zn", "1a", 0, 0, 0], ["C", "2i", 0.0864, 0.3515, 0.6298], ["C", "2i", 0.1247, 0.6551, 0.9484], ["C", "2i", 0.2011, 0.2056, 0.4246], ["C", "2i", 0.2137, 0.4955, 0.9642], ["C", "2i", 0.2551, 0.7093, 0.1294], ["C", "2i", 0.3131, 0.7384, 0.4992], ["C", "2i", 0.3266, 0.4424, 0.0691], ["C", "2i", 0.3529, 0.1377, 0.3475], ["C", "2i", 0.3824, 0.307, 0.564], ["C", "2i", 0.3473, 0.5509, 0.1539], ["C", "2i", 0.4947, 0.843, 0.6228], ["O", "2i", 0.0328, 1.0008, 0.7677], ["O", "2i", 0.0601, 0.1965, 0.403], ["O", "2i", 0.2126, 0.0956, -0.0049], ["O", "2i", 0.3892, 0.3809, 0.661], ["N", "2i", 0.1447, 0.7608, 0.029], ["N", "2i", 0.2279, 0.2872, 0.5321], ["N", "2i", 0.3753, 0.9183, 0.7112], ["N", "2i", 0.3825, 0.0491, 0.2384], ["N", "2i", 0.4555, 0.9825, 0.7946], ["N", "2i", 0.4776, 0.7585, 0.5192], ["H", "2i", 0.0174, 0.0613, 0.2844], ["H", "2i", 0.0243, 0.6719, 0.4045], ["H", "2i", 0.0738, 0.4806, 0.627], ["H", "2i", 0.0338, 0.7011, 0.8689], ["H", "2i", 0.1062, 0.289, 0.739], ["H", "2i", 0.1543, 0.968, 0.7404], ["H", "2i", 0.1966, 0.4148, 0.8951], ["H", "2i", 0.2342, 0.8533, 0.4541], ["H", "2i", 0.2634, 0.0729, 0.088], ["H", "2i", 0.3081, 0.0614, 0.9246], ["H", "2i", 0.2555, 0.6941, 0.6029], ["H", "2i", 0.2697, 0.7991, 0.1906], ["H", "2i", 0.3287, 0.6507, 0.4266], ["H", "2i", 0.4, 0.3189, 0.0819], ["H", "2i", 0.4379, 0.5174, 0.2338]], "relaxed_in": "r²SCAN+rVV10", "starting_structure": "a measured one from the Crystallography Open Database"}, "ground_state": {"method": "r²SCAN+rVV10", "program": "our DFT code", "energy_above_hull_meV_per_atom": 187, "magnetic_order": "none"}, "notes_on_the_results": {"notes": ["The remaining notes are on the crystal's structure and ground state.", "Its volume ends 6% smaller than in the measured structure from which it began. The calculation leaves out thermal and zero-point expansion."]}, "run_times": {"this_property": ["Our DFT code, r²SCAN+rVV10 single point with Bader charges (73 atoms, 64 k-points): 24 s on 16 vCPUs (AMD EPYC)."]}}